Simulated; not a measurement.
{"formula": "CuInTiS3", "space_group": "Cmcm", "property": "band gap", "method": {"name": "HSE06, without phonons or spin–orbit coupling, but for the values that name the coupling", "program": "dft", "known_error": "In our tests on nine compounds of Cu with an early transition metal, HSE06 was usually too wide, by 0.3 eV on average, and in two such oxides of Ag it was within 0.25."}, "notes": ["HSE06's band edges were sought on its k-mesh, at points where the ground state's bands lie at or near their edges, and where its own levels pointed to a narrower gap. So a place that symmetry doesn't fix is usually taken from those bands, and is only rough.", "The change that spin–orbit coupling makes to the gap is from HSE06 made self-consistent with it.", "Coordinates of k are in the reciprocal axes of the conventional cell.", "The remaining notes are on the crystal's structure and ground state.", "r²SCAN puts Cu's and Ag's filled d levels too high, so such a compound's gap is typically 0.6 to 1.1 eV too narrow, and can close."], "values": {"band_gap_eV": 0.37, "gap_type": "indirect", "valence_top_at": "near k = (0.06, 1, 0)", "conduction_bottom_at": "Γ", "least_direct_gap_eV": 0.41, "least_direct_gap_at": "Γ", "band_gap_with_spin_orbit_eV": 0.37, "valence_top_with_spin_orbit_at": "zone-boundary point k = (0, 1, 0)", "least_direct_gap_with_spin_orbit_eV": 0.41}, "structure": {"cell": {"a": 3.555, "b": 13.75, "c": 9.448}, "sites": [["Cu", "4c", 0, 0.4586, 0.25], ["In", "4c", 0, 0.7379, 0.25], ["Ti", "4a", 0, 0, 0], ["S", "4c", 0, 0.0622, 0.25], ["S", "8f", 0, 0.378, 0.0442]], "relaxed_in": "r²SCAN", "starting_structure": "a calculated one from the Open Quantum Materials Database"}, "ground_state": {"method": "r²SCAN", "program": "dft", "energy_above_hull_meV_per_atom": 95, "band_gap_eV": 0.0, "magnetic_order": "none"}, "run_times": {"this_property": ["HSE06 single point with band energies, 6 runs (12 atoms): from 16 s (24 k-points, bands at 8 k-points) to 28 s (81 k-points, bands at 5 k-points) on 16 vCPUs (AMD EPYC), summing to 2.2 min.", "HSE06 single point, 3 runs (12 atoms): from 15 s (24 k-points) to 18 s (48 k-points) on 16 vCPUs (AMD EPYC), summing to 51 s.", "r²SCAN+SOC single point with band energies (12 atoms, 120 k-points, with a search for the band edges over many further k-points): 16 s on 16 vCPUs (AMD EPYC).", "HSE06+SOC single point with band energies, 2 runs (12 atoms, 48 k-points): 2.0 min (bands at 4 k-points) and 2.1 min (bands at 2 k-points) on 32 vCPUs (AMD EPYC).", "Together these used 3.0 vCPU-hours."]}}